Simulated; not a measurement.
{"formula": "Cs3Y2(NH2)9", "space_group": "R-3c", "property": "phonon spectrum", "method": {"name": "harmonic phonons by finite displacements in r²SCAN", "program": "Our DFT code for the forces and phonopy 4.13 for the interpolation, with our own scripts for the force constants and sums", "known_error": "In our tests of r²SCAN, 11 of 136 crystals with a measured structure had an imaginary mode, and in 7 crystals whose lowest mode was at 20i to 73i cm⁻¹, VASP's lay within 9 cm⁻¹ of it."}, "notes": ["The force constants are from frozen waves at 4 distinct wavevectors, on a superlattice that is at least 18 Å across.", "The LO–TO splitting is from Born charges and ε∞ found by perturbation theory in our DFT code with r²SCAN.", "The zone's boundary is listed only where a wave doubles the cell.", "The dispersion's lines are in the reciprocal axes of the conventional cell, and run from Γ up to the wave that doubles the primitive cell. A point with * is interpolated, which is least sure for the lowest branches, and can make a real mode imaginary. At ζ = 0 the longitudinal modes have their shift for that direction. Only the lowest and the highest modes are listed, and … stands for the rest.", "A negative frequency is an imaginary one.", "Wavevectors q are in the reciprocal axes of the conventional cell.", "The remaining notes are on the crystal's structure and ground state.", "The gap in r²SCAN is typically 20 to 30% too narrow, by our tests."], "caution": "Some of these results are doubtful; see the notes after them.", "values": {"has_imaginary_modes": true, "most_imaginary_frequency_cm-1": -225, "most_imaginary_at": "Γ", "highest_frequency_cm-1": 3555, "optical_frequencies_at_gamma_cm-1": [-225, -185, -185, -169, -161, -161, 38, 38, 40, 42, 42, 43, 45, 45, 46, 49, 49, 50, 51, 51, 59, 63, 70, 73, 73, 77, 77, 89, 89, 92, 92, 97, 107, 107, 112, 112, 114, 114, 114, 118, 125, 132, 132, 142, 147, 149, 153, 171, 171, 174, 174, 176, 180, 180, 184, 184, 197, 198, 207, 223, 223, 224, 224, 273, 273, 277, 277, 296, 309, 312, 312, 313, 313, 340, 343, 343, 348, 348, 358, 358, 359, 362, 362, 366, 369, 369, 375, 384, 384, 389, 389, 399, 401, 401, 411, 411, 415, 418, 418, 421, 421, 422, 430, 430, 437, 440, 443, 443, 444, 462, 463, 463, 466, 474, 474, 487, 488, 488, 495, 495, 502, 512, 512, 514, 520, 525, 525, 559, 559, 572, 572, 573, 573, 579, 603, 1519, 1519, 1520, 1527, 1527, 1534, 1539, 1539, 1540, 1548, 1548, 1553, 1553, 1557, 1557, 1558, 1566, 1569, 3417, 3418, 3418, 3418, 3418, 3418, 3420, 3420, 3420, 3420, 3421, 3421, 3441, 3441, 3441, 3442, 3442, 3442, 3514, 3514, 3514, 3515, 3515, 3515, 3548, 3548, 3548, 3548, 3548, 3548, 3553, 3553, 3554, 3554, 3554, 3555], "frequencies_at_zone_boundary_cm-1": {"q = (1/2, 0, 1/2)": [-203, -203, -175, -175, -163, -163, 27, 27, 30, 30, 39, 39, 41, 41, 45, 45, 47, 47, 48, 48, 54, 54, 55, 55, 60, 60, 70, 70, 75, 75, 86, 86, 92, 92, 105, 105, 108, 108, 112, 112, 122, 122, 126, 126, 129, 129, 145, 145, 151, 151, 170, 170, 172, 172, 178, 178, 185, 185, 193, 193, 205, 205, 223, 223, 226, 226, 273, 273, 276, 276, 306, 306, 313, 313, 318, 318, 339, 339, 352, 352, 353, 353, 358, 358, 366, 366, 372, 372, 376, 376, 380, 380, 385, 385, 398, 398, 405, 405, 410, 410, 420, 420, 423, 423, 434, 434, 436, 436, 445, 445, 447, 447, 458, 458, 468, 468, 476, 476, 490, 490, 494, 494, 504, 504, 508, 508, 514, 514, 539, 539, 555, 555, 571, 571, 575, 575, 591, 591, 1520, 1520, 1523, 1523, 1530, 1530, 1538, 1538, 1545, 1545, 1553, 1553, 1555, 1555, 1557, 1557, 1568, 1568, 3417, 3417, 3418, 3418, 3418, 3418, 3420, 3420, 3420, 3420, 3421, 3421, 3441, 3441, 3441, 3441, 3442, 3442, 3514, 3514, 3515, 3515, 3515, 3515, 3547, 3547, 3548, 3548, 3548, 3548, 3553, 3553, 3554, 3554, 3554, 3554], "q = (0, 1/2, 1)": [-200, -187, -182, -181, -175, -166, 27, 31, 32, 34, 37, 38, 38, 41, 42, 42, 45, 48, 49, 49, 51, 52, 54, 57, 58, 62, 69, 74, 74, 80, 82, 83, 90, 92, 101, 102, 108, 112, 112, 118, 118, 119, 124, 126, 130, 132, 143, 144, 151, 156, 166, 166, 173, 176, 176, 177, 180, 194, 196, 197, 197, 207, 223, 223, 224, 227, 273, 273, 274, 275, 302, 307, 313, 313, 316, 320, 343, 344, 346, 349, 353, 357, 358, 362, 363, 366, 370, 374, 376, 377, 380, 380, 383, 394, 400, 402, 403, 404, 408, 411, 418, 419, 421, 432, 432, 434, 438, 438, 442, 443, 445, 447, 456, 457, 459, 468, 472, 483, 484, 488, 495, 498, 499, 504, 507, 513, 528, 530, 535, 538, 544, 551, 571, 574, 575, 580, 585, 591, 1521, 1522, 1523, 1524, 1527, 1527, 1537, 1543, 1543, 1546, 1550, 1554, 1555, 1555, 1556, 1558, 1566, 1569, 3417, 3418, 3418, 3418, 3418, 3418, 3420, 3420, 3420, 3420, 3421, 3421, 3441, 3441, 3441, 3441, 3441, 3442, 3514, 3514, 3514, 3515, 3515, 3515, 3547, 3548, 3548, 3548, 3548, 3548, 3553, 3554, 3554, 3554, 3554, 3554], "q = (0, 0, 3/2)": [-187, -187, -180, -180, -180, -180, 30, 30, 30, 30, 35, 35, 40, 40, 40, 40, 42, 42, 51, 51, 51, 51, 56, 56, 57, 57, 77, 77, 77, 77, 82, 82, 82, 82, 109, 109, 109, 109, 111, 111, 119, 119, 126, 126, 126, 126, 148, 148, 152, 152, 168, 168, 168, 168, 183, 183, 189, 189, 189, 189, 204, 204, 224, 224, 224, 224, 273, 273, 273, 273, 310, 310, 314, 314, 314, 314, 343, 343, 348, 348, 348, 348, 358, 358, 368, 368, 368, 368, 375, 375, 388, 388, 388, 388, 402, 402, 404, 404, 404, 404, 421, 421, 421, 421, 428, 428, 446, 446, 446, 446, 446, 446, 453, 453, 466, 466, 482, 482, 482, 482, 493, 493, 509, 509, 509, 509, 536, 536, 536, 536, 538, 538, 576, 576, 576, 576, 588, 588, 1523, 1523, 1523, 1523, 1526, 1526, 1542, 1542, 1542, 1542, 1555, 1555, 1556, 1556, 1556, 1556, 1567, 1567, 3418, 3418, 3418, 3418, 3418, 3418, 3420, 3420, 3420, 3420, 3421, 3421, 3442, 3442, 3442, 3442, 3442, 3442, 3514, 3514, 3514, 3514, 3515, 3515, 3548, 3548, 3548, 3548, 3548, 3548, 3554, 3554, 3554, 3554, 3554, 3554]}, "dispersion_cm-1": {"(ζ, 0, 0)": {"ζ = 0": [-225, -185, -173, -169, -161, -161, 0, 0, 0, 38, 38, 40, 42, 42, 43, 45, 45, 46, 49, 50, "…", 3553, 3553, 3554, 3554, 3554, 3555], "ζ = 3/4*": [-199, -193, -181, -178, -172, -166, 26, 27, 28, 33, 36, 39, 42, 42, 43, "…", 3554, 3554, 3554, 3554, 3554], "ζ = 3/2": [-200, -187, -182, -181, -175, -166, 27, 31, 32, 34, 37, 38, 38, 41, 42, 42, "…", 3548, 3553, 3554, 3554, 3554, 3554, 3554]}, "(ζ, ζ, 0)": {"ζ = 0": [-225, -185, -173, -169, -161, -161, 0, 0, 0, 38, 38, 40, 42, 42, 43, 45, 45, 46, 49, 50, "…", 3553, 3553, 3554, 3554, 3554, 3555], "ζ = 1/3*": [-202, -195, -183, -173, -172, -163, 21, 28, 33, 35, 36, 38, 41, 42, 44, "…", 3553, 3553, 3554, 3554, 3554, 3554], "ζ = 1/2": [-200, -187, -182, -181, -175, -166, 27, 31, 32, 34, 37, 38, 38, 41, 42, 42, "…", 3548, 3553, 3554, 3554, 3554, 3554, 3554]}, "(0, 0, ζ)": {"ζ = 0": [-213, -185, -185, -169, -161, -161, 0, 0, 0, 38, 38, 40, 42, 42, 43, 45, 45, 47, 49, 49, 50, 51, 51, 59, "…", 3548, 3548, 3548, 3548, 3553, 3553, 3554, 3554, 3554, 3555], "ζ = 3/4*": [-204, -188, -188, -170, -167, -167, 18, 18, 36, 36, 39, 39, 41, 41, 41, 44, 44, 45, 49, 49, 50, 51, "…", 3548, 3553, 3553, 3554, 3554, 3554, 3554], "ζ = 3/2": [-187, -187, -180, -180, -180, -180, 30, 30, 30, 30, 35, 35, 40, 40, 40, 40, 42, 42, 51, 51, 51, 51, 56, 56, 57, 57, 77, 77, 77, 77, 82, 82, 82, 82, 109, 109, 109, 109, 111, 111, 119, 119, 126, 126, 126, 126, "…", 3515, 3515, 3547, 3547, 3547, 3547, 3548, 3548, 3554, 3554, 3554, 3554, 3554, 3554]}}, "density_of_states": {"bin_width_cm-1": 200, "percent_of_modes": [28, 18, 22, 0, 0, 0, 0, 9, 0, 0, 0, 0, 0, 0, 0, 0, 0, 19], "percent_imaginary": 3.1}, "mean_frequency_cm-1": null, "zero_point_energy_meV_per_atom": null, "vibrational_entropy_J_per_K_mol_atoms": null, "isochoric_heat_capacity_J_per_K_mol_atoms": null}, "structure": {"cell": {"a": 12.232, "c": 18.064}, "sites": [["Cs", "18e", 0.3586, 0, 0.25], ["Y", "12c", 0, 0, 0.1537], ["N", "18e", 0.8564, 0, 0.25], ["N", "36f", 0.0068, 0.163, 0.4152], ["H", "36f", -0.0051, 0.2388, 0.4088], ["H", "36f", 0.0495, 0.1748, 0.4653], ["H", "36f", 0.0732, 0.2319, 0.7604]], "relaxed_in": "r²SCAN", "starting_structure": "a calculated one from the Materials Project"}, "ground_state": {"method": "r²SCAN", "program": "our DFT code", "energy_above_hull_meV_per_atom": 0, "magnetic_order": "none"}, "notes_on_the_results": {"notes": ["There are imaginary modes at 4 of the 4 wavevectors that were calculated. The lowest calculated mode is 225i cm⁻¹ at Γ. It has 91% of its kinetic energy on H, and moves the atoms mostly perpendicular to c. H moves furthest. So the crystal would distort at 0 K, unless zero-point motion prevents it. Heat can make such a structure stable, which harmonic phonons can't show.", "The optical frequencies at Γ are without the shift of the longitudinal modes, which takes none above the highest.", "The sums over the modes don't count as values, since they need every mode to be real. With every imaginary mode, which is 3.1% of all, taken as a real one of the same size, the sums over the zone give a mean frequency of 998 cm⁻¹, a zero-point energy of 185.5 meV per atom, and at 298 K an entropy of 19.5 and a heat capacity of 15.0 J/(K·mol of atoms). The lowest gap in the spectrum runs from 134 to 142 cm⁻¹."]}, "run_times": {"this_property": ["Our DFT code, r²SCAN single point, 148 runs: from 21 s (64 atoms, 32 k-points) to 2.1 min (128 atoms, 16 k-points) on 16 vCPUs (Intel Xeon), summing to 2.5 h.", "Our DFT code, r²SCAN DFPT permittivity and Born charges with their ground state (64 atoms, 3×3×3 k-mesh, further k-points of its own for the field's response): 51 s on 16 vCPUs (Intel Xeon).", "phonopy, phonon spectrum and thermal properties from given force constants (64 atoms): 30 s on 4 vCPUs (Intel Xeon).", "phonopy, phonon density of states from given force constants (64 atoms): 4 s on 4 vCPUs (Intel Xeon).", "phonopy, phonon dispersion from given force constants (64 atoms): 4 s on 4 vCPUs (Intel Xeon).", "Together these used 41 vCPU-hours."]}}